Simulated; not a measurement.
{"formula": "Sr3Fe2TiO9", "space_group": "P4/mmm", "property": "orbital make-up of the electronic states", "method": {"name": "r²SCAN+U (U = 2.5 eV on Fe and 1.4 eV on Ti), with Löwdin's projections of the states", "program": "our DFT code", "known_error": "In our tests on eleven compounds of Cr to Ni, VASP's U, which acts on other orbitals than our DFT code's, gave the d states 1 to 9 points more of the valence edge, in one made the lowest empty state another band's, and moved the d states' centre up by up to 0.4 eV and the anion's p down by up to 0.6 in the five where those were compared, while another choice of orbitals often changes a share by 10 to 60% of itself."}, "notes": ["Our DFT code projects the states on free atoms' orbitals, made orthogonal by Löwdin's method, and our own script averages over energy, so counts and shares are approximate.", "A shell's centre is the mean energy of the middle 80% of its filled states, over all its element's atoms, and its marks are the means around their 10% and 90% points. Its count includes its share of the bonds, so a formally empty shell has one too.", "What a shell has below the lowest energy that is counted, as in the 2s bands of N, O and F, is left out, so its count can be short.", "Energies are from the Fermi level, and states are counted down to −12 eV. A shell may have gaps between its marks, so its centre is a mean and needn't be a level. Weight in a distant band can pull a mark far out, and the centre too.", "The U lowers the filled states of the shell that it acts on and raises the empty ones, so these figures depend on its size.", "Densities of states are of both spins, and are converged to about 5%, except beside narrow peaks and in dips. Those at the Fermi level are averaged over about 0.1 eV, so beside a steep edge they take in its tail.", "The rest of the states lies in shells that aren't named, such as most elements' outer s, or in no orbital, as between the atoms. Most metals' empty p shells aren't projected on, so their neighbours' counts and shares take in part of that weight.", "The empty d shell of Sr is projected on for the shares, and not for the counts.", "The d shell of Sr is wide enough to take in part of the neighbours' states, so its weight at the Fermi level can be too high.", "The remaining notes are on the crystal's structure and ground state.", "r²SCAN+U can choose the wrong magnetic order, or give one to a crystal that really has none."], "caution": "The crystal's structure or ground state is in some doubt; see the notes after the results.", "structure": {"cell": {"a": 3.875, "c": 11.594}, "sites": [["Sr", "1a", 0, 0, 0], ["Sr", "2g", 0, 0, 0.3294], ["Fe", "2h", 0.5, 0.5, 0.1655], ["Ti", "1d", 0.5, 0.5, 0.5], ["O", "1c", 0.5, 0.5, 0], ["O", "2e", 0, 0.5, 0.5], ["O", "2h", 0.5, 0.5, 0.3309], ["O", "4i", 0, 0.5, 0.1652]], "relaxed_in": "r²SCAN+U (U = 2.5 eV on Fe and 1.4 eV on Ti)", "starting_structure": "a calculated one, made by putting other elements into a structure from the Materials Project or the Crystallography Open Database and relaxing it with the learned potential PET-OMat"}, "values": {"filled_shells": {"Fe 3d": {"electrons_per_atom": 5.6, "centre_eV": -6.03, "lower_mark_eV": -7.3, "upper_mark_eV": -2.3}, "Ti 3d": {"electrons_per_atom": 1.9, "centre_eV": -3.56, "lower_mark_eV": -4.6, "upper_mark_eV": -1.8}, "O 2p": {"electrons_per_atom": 5.1, "centre_eV": -2.52, "lower_mark_eV": -5.1, "upper_mark_eV": -0.8}}, "states_at_the_fermi_level_per_eV_per_atom": 0.07, "mean_states_per_eV_per_atom_in_ranges_from_the_fermi_level": {"−1.5 to 0 eV": 0.67, "−0.3 to 0 eV": 0.17, "0 to 0.3 eV": 0.072, "0 to 1.5 eV": 0.097}, "shares_at_the_fermi_level_percent": {"O 2p": 75, "Fe 3d": 19, "Ti 3d": 1, "the rest": 5}, "states_at_the_fermi_level_per_eV_per_atom_of_its_element": {"Sr 4d": 0.001, "Fe 3d": 0.098, "Ti 3d": 0.011, "O 2p": 0.087}}, "ground_state": {"method": "r²SCAN+U", "program": "our DFT code", "energy_above_hull_meV_per_atom": 5, "magnetic_order": "ferromagnetic"}, "notes_on_the_results": {"notes": ["Within 1.5 eV of the Fermi level the density of states, per eV and atom and averaged over about 0.1 eV, is highest (1.13) at −1.40 eV. It stays above half of that from −2.68 to −0.63 eV, which reaches beyond those 1.5 eV. Within 1.5 eV of the Fermi level it is lowest (0.060) at +0.70 eV.", "The remaining notes are on the crystal's structure and ground state.", "The Fe ions lie on a symmetry axis and, by a rough count from the net moment, may have their d level partly filled, and no run started from a Jahn–Teller distortion that alternates from ion to ion. So r²SCAN+U could have missed a gap that needs such a distortion, or an order of the orbitals or charges.", "The electrons with a U may settle in several states, and this is the lowest that a search found in this cell.", "The crystal comes out as a metal with its U, which suits insulators: a U favours moments, and an order of charges or orbitals that would open a gap can be missed."]}, "run_times": {"this_property": ["Our DFT code, r²SCAN+U single point with density of states, 2 runs (15 atoms, 243 k-points, 1,734-point k-mesh for the density of states, spin-polarised): 39 to 88 s each on 16 vCPUs (AMD EPYC).", "Of these, the runs added for the analysis of the shells (methods run: r²SCAN+U) used 10 vCPU-minutes.", "Of these, the runs added for the analysis of the Fermi level (methods run: r²SCAN+U) used 23 vCPU-minutes.", "A calculation may also rest on runs that weren't added for it."]}}